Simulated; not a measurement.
{"formula": "Sb16Te3", "space_group": "R-3m", "property": "surface energy and work function", "of": {"face": "(1 0 -1 4)", "terminations": ["Sb, with Sb at 0.21 Å, Sb at 0.42 Å, Sb at 0.63 Å and Te at 0.83 Å beneath it as cut", "Sb, with Sb at 0.15 Å, Sb at 0.37 Å, Sb at 0.58 Å and Te at 0.76 Å beneath it as cut"]}, "method": {"name": "r²SCAN+rVV10 on a slab", "program": "dft", "known_error": "In our r²SCAN tests, work functions were 0.2 eV too low on average and up to 0.7 (37 faces of 16 crystals), and five elements' mean surface energies within 21% of measurement; compounds' are untested."}, "notes": ["The surface stress is rough: in our test on one face of a metal, it went from 0.8 to 1.9 N/m with the mesh and the thickness.", "Layers, chains or molecules can stay where the learned potential left them, with forces under the limit, so the outer atoms' moves are unsure.", "The cut parts a slightly buckled plane of atoms, and a face that ends in the whole plane can have very different values.", "The slab's two sides differ, so its energy and stress are their means, and any pair of numbers is in the order of the terminations.", "The slab is bare and stoichiometric. A learned potential (PET-OMat) chose its cut and starting positions, from which r²SCAN+rVV10 relaxed it, with its middle held. A reconstruction may have been missed, and no other thickness was tried.", "The values leave out spin–orbit coupling."], "caution": "The crystal's structure or ground state is in some doubt; see the notes after the results.", "structure": {"cell": {"a": 4.321, "c": 109.71}, "sites": [["Sb", "6c", 0, 0, 0.056], ["Sb", "6c", 0, 0, 0.1045], ["Sb", "6c", 0, 0, 0.1598], ["Sb", "6c", 0, 0, 0.2081], ["Sb", "6c", 0, 0, 0.2635], ["Sb", "6c", 0, 0, 0.3156], ["Sb", "6c", 0, 0, 0.4241], ["Sb", "6c", 0, 0, 0.4724], ["Te", "3a", 0, 0, 0], ["Te", "6c", 0, 0, 0.3665]], "relaxed_in": "r²SCAN+rVV10", "starting_structure": "a calculated one from the Materials Project", "slab": {"atoms": 57, "thickness_A": 11.1, "surface_cell": {"a": 4.32, "b": 36.91, "gamma": 90.0}}}, "values": {"mean_surface_energy_J_per_m2": 0.48, "work_function_eV": [4.47, 4.34], "mean_tensile_surface_stress_averaged_over_directions_N_per_m": 1.0, "outer_atoms_move_out_from_slab_middle_A": [{"Sb": -0.26}, {"Sb": -0.04}]}, "ground_state": {"method": "r²SCAN+rVV10", "program": "dft", "energy_above_hull_meV_per_atom": 2, "magnetic_order": "none"}, "notes_on_the_results": {"notes": ["The cut breaks 4.4 Sb–Sb (2.92 Å) and 3.1 Sb–Te (3.01 to 3.16 Å) bonds per nm², besides 5.6 Sb–Sb (3.37 to 3.39 Å) and 1.9 Sb–Te (3.53 Å) contacts, for the two new faces together.", "Another cut of this face gives 0.49 J/m², as the mean of its two sides.", "The remaining notes are on the crystal's structure and ground state.", "The ground state's bands, in r²SCAN+rVV10, touch or overlap only slightly, and that functional can close a real gap."]}, "run_times": {"this_property": ["The learned potential PET-OMat, first guess at the structure, which DFT may not use (19 atoms): 9 s on 4 vCPUs (Intel Xeon).", "The learned potential PET-OMat, screening and relaxations of candidate slabs, 4 runs: from 79 s (at most 112 atoms, 1 face) to 4.0 min (at most 131 atoms, 1 face) on 16 vCPUs, summing to 11 min.", "r²SCAN+rVV10 relaxation in a fixed cell, 4 runs (cell with vacuum): from 95 s (19 atoms, 81 k-points, 5 steps) to 5.2 min (76 atoms, 9 k-points, 8 steps) on 16 vCPUs (Intel Xeon), summing to 14 min.", "r²SCAN+rVV10 single point, 2 runs (19 atoms): 44 s (169 k-points, cell with vacuum) and 3.0 min (338 k-points) on 4 vCPUs.", "r²SCAN+rVV10 single point, 5 runs: from 84 s (19 atoms, 468 k-points) to 4.9 min (19 atoms, 546 k-points) on 16 vCPUs (Intel Xeon), summing to 19 min.", "Together these used 12 vCPU-hours.", "These runs were for 4 cuts of its faces together."]}}